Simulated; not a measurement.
{"formula": "Hf2Si", "space_group": "I4/mcm", "property": "dilute substitutional solute", "of": {"solute": "Sr"}, "method": {"name": "r²SCAN supercell, relaxed in a fixed cell and corrected for its strain", "program": "dft", "known_error": "In pure non-magnetic metals, plain r²SCAN missed 22 measured heats of solution by 0.13 eV on average and up to 0.5, 32 changes of volume by 0.6 Å³ and up to 3.8, with transition metals' the worst, and 18 bindings with a vacancy by 0.07 eV and up to 0.2, and all three heats at saturation were 0.3 to 0.7 eV too high; no compound was checked."}, "notes": ["One atom of Sr took the place of one of Hf or Si in a supercell of 48 atoms that repeats every 10.3 Å, and the atoms were relaxed in the fixed cell. Each of two unlike sites was calculated.", "The values leave out spin–orbit coupling."], "values": {"replaces": "Hf", "heat_of_solution_from_its_element_eV": 3.49, "chemical_potential_of_the_replaced_atom_for_that_heat_from_its_element_eV": -0.52, "heat_of_solution_at_saturation_eV": 3.52, "change_of_volume_Å3_per_solute_atom": 12.4}, "structure": {"cell": {"a": 6.556, "c": 5.172}, "sites": [["Hf", "8h", 0.1568, 0.6568, 0], ["Si", "4a", 0, 0, 0.25]], "relaxed_in": "r²SCAN", "starting_structure": "a calculated one from the Materials Project"}, "ground_state": {"method": "r²SCAN", "program": "dft", "energy_above_hull_meV_per_atom": 0, "magnetic_order": "none"}, "notes_on_the_results": {"notes": ["Its heat of solution on Hf is 3.49 eV, counted from fcc Sr (space group Fm-3m, ferromagnetic in r²SCAN, unlike the real metal; the moments lower that metal by about 8 meV per Sr atom). That is for the growth of the host that favours the solute most, with a chemical potential, counted from the element at 0 K, of −0.52 eV for Hf, in equilibrium with solid Hf₃Si₂ from the Materials Project. The heat would be 5.02 eV on Si, in the growth that favours each. So those differences needn't be site preferences. The Sr prefers the site of Hf to that of Si by 2.57 eV where the host is grown poorest in Hf, and the site of Hf to that of Si by 1.01 eV where it is poorest in Si. At saturation the heat on Hf is 3.52 eV, with chemical potentials, counted from the elements at 0 K, of 0.00 eV for Sr and −0.49 eV for Hf, in equilibrium with solid Sr₂Si from the Materials Project. The higher the heat at saturation, the less dissolves.", "With the Sr on Hf, relaxing moves the nearest atoms: 4 Si by 0.08 Å outwards; 7 Hf by 0.06 Å outwards on average. The Sr ends 0.10 Å off the site, and as nearest neighbours has 7 Hf at 2.88 to 3.33 Å and 4 Si at 2.90 Å. By the cell's stress and the host's bulk modulus, each atom of Sr would swell the crystal by 12.4 Å³, or 67% of a mean atom's volume. For the fixed cell's strain, 0.05 eV has been taken off its energy there. For a large misfit, larger cells changed the heats by up to 0.2 eV in our three tests, and may change them by more. This state has no moments, and no run started with one on the solute.", "On Si the Sr would change the volume by +17.1 Å³, and has 2 Si at 2.73 Å and 8 Hf at 2.92 Å.", "No site between the atoms was calculated. Each cell was relaxed again after the Sr had been pushed 0.3 Å off its place, so that no symmetry could hold it. That gained no more than 0.02 eV. A lower form may still have been missed. Zero-point motion and the entropy of vibrations are left out."]}, "run_times": {"this_property": ["Choice of a supercell: 3 s on 16 vCPUs (Intel Xeon).", "r²SCAN single point, 3 runs (6 atoms, 1,536 k-points): 17 to 24 s each on 4 vCPUs (AMD EPYC), summing to 64 s.", "r²SCAN single point, 2 runs (48 atoms, 192 k-points): 2.5 to 3.6 min each on 16 vCPUs (AMD EPYC).", "r²SCAN relaxation in a fixed cell, 6 runs (48 atoms, 3×3×3 k-mesh): from 46 s (4 steps) to 3.0 min (6 steps) on 16 vCPUs (AMD EPYC), summing to 9.3 min.", "Together these used 4.2 vCPU-hours.", "Its runs, timed or not, include those on the perfect crystal, but not any shared ones behind its elements' energies and its competing phases."]}}